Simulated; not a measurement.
{"material": "Pt₃Si on diamond(110)", "family": "contacts to diamond", "design": {"semiconductor": "diamond", "face": "(110)", "contact": "Pt3Si", "termination": null}, "name": "Pt₃Si on diamond(110)", "semiconductor": "diamond", "semiconductor_face": "(110)", "contact": "Pt3Si", "contact_structure": "cementite type", "contact_space_group": "Pnma", "spin": "none, so any magnetic order is left out", "terminating_element": null, "segregated_element": null, "method": "Periodic cells of alternating semiconductor and contact, each with two interfaces and its own orientation of the contact, which takes the strain. The learned potential PET-MAD chose each cell's endings and arrangement. Our DFT code then relaxed all but the semiconductor's middle in r²SCAN (PAW, 480 eV). A barrier joins r²SCAN's Fermi level to the bulk's HSE06 band edges through the electrostatic potential in that middle, with spin–orbit coupling in the valence edge. It and the interface energy are means of the cell's two interfaces. The interface energy is against the bulk semiconductor and the strained contact, whose strain energy is the learned potential's, at the chemical potentials given, which are in the middle of any range that is left free, and against the pure element for any added atoms. That with no reservoir has each cell at the potentials that favour it least, of those that the two crystals allow. A relaxation has settled once its forces are under 0.12 eV/Å and the next step promises under 0.03 eV, or once they are under 0.35 eV/Å and two steps have gained under 0.03 eV.", "check_against_measurements": {"summary": "This method failed its comparison with measurements on such contacts. Against published hole barriers of 38 contacts on bare or terminated diamond, it was 0.62 eV off (root mean square), and 0.31 eV too high on average. The difference between two contacts or terminations was 0.66 eV off, which ties with the 0.67 eV of predicting none. Compounds and interface energies are unchecked. That comparison came before terminated faces were made to keep their order, and a rerun of most of those cases was no better. The calculated gap is 5.30 eV, against a measured 5.47 (as quoted by Baumann and Nemanich, Journal of Applied Physics 83, 2072, 1998). So these values are this method's, and aren't known to be a real contact's.", "properties": {}}, "notes": ["with one cell, the barrier is that of the arrangement found, and another search could give a different one", "every interface is clean and at 0 K; the search lets the outer 3 to 4 Å of each crystal mix, which for a reactive metal can take up most or all of the contact, as that may be only 11 Å thick", "the search is short and can miss the lowest arrangement, and the barriers have no image lowering or band bending", "the k-mesh is shifted to leave out the zone's centre, so states at a band's very edge aren't sampled; a negative barrier means that the Fermi level lies in the band, and its size is rough", "VASP supplied the band edges' small steps from the k-mesh to the true extrema, and the spin–orbit shift"], "electron_barrier_eV": 4.3, "hole_barrier_eV": 0.99, "hse06_band_gap_eV": 5.3, "interface_energy_J_per_m2": 3.78, "interface_energy_with_no_reservoir_J_per_m2": 4.2, "values_are": "means over the cells", "cells_without_a_result": 0, "barrier_standard_error_eV": 0.14, "barrier_standard_error_is": "from the 0.14 eV by which such a contact's cells usually scatter", "chemical_potentials_against_the_elements_eV": {"C": 0.0, "Pt": -0.36, "Si": -1.07}, "cells": [{"contact_face": "(101)", "contact_strains_percent": [-4.6, -5.9], "area_angstrom2": 53.8, "formula": "C144Pt40Si16", "electron_barrier_eV": 4.3, "hole_barrier_eV": 0.99, "interface_energy_J_per_m2": 3.78, "k_mesh": [4, 4, 1], "largest_force_eV_per_angstrom": 0.315, "relaxation_settled": true, "thickest_mixed_layer_angstrom": 0.0, "contact_atoms": 56, "contact_atoms_over_3.6_angstrom_from_the_semiconductors": 36, "structure_from_the_learned_potential": {"lattice_angstrom": [[0.0, 7.121, 0.0], [-7.553, 0.0, 0.0], [-1.242, -1.779, 31.162]], "species": ["Pt", "Pt", "Pt", "Pt", "Pt", "Pt", "Pt", "Pt", "Si", "Pt", "Si", "Si", "Si", "Pt", "Pt", "Pt", "C", "C", "C", "C", "C", "C", "C", "C", "C", "C", "C", "C", "C", "C", "C", "C", "C", "C", "C", "C", "C", "C", "C", "C", "C", "C", "C", "C", "C", "C", "C", "C", "C", "C", "C", "C", "C", "C", "C", "C", "C", "C", "C", "C", "C", "C", "C", "C", "C", "C", "C", "C", "C", "C", "C", "C", "C", "C", "C", "C", "C", "C", "C", "C", "C", "C", "C", "C", "C", "C", "C", "C", "C", "C", "C", "C", "C", "C", "C", "C", "C", "C", "C", "C", "C", "C", "C", "C", "C", "C", "C", "C", "C", "C", "C", "C", "C", "C", "C", "C", "C", "C", "C", "C", "C", "C", "C", "C", "C", "C", "C", "C", "C", "C", "C", "C", "C", "C", "C", "C", "C", "C", "C", "C", "C", "C", "C", "C", "C", "C", "C", "C", "C", "C", "C", "C", "C", "C", "C", "C", "C", "C", "C", "C", "Pt", "Pt", "Pt", "Si", "Si", "Si", "Pt", "Si", "Pt", "Pt", "Pt", "Pt", "Pt", "Pt", "Pt", "Pt", "Si", "Si", "Pt", "Pt", "Pt", "Pt", "Si", "Si", "Pt", "Pt", "Pt", "Pt", "Pt", "Pt", "Pt", "Pt", "Si", "Si", "Pt", "Pt", "Pt", "Pt", "Si", "Si"], "cartesian_positions_angstrom": [[-3.048, 0.517, -11.857], [-2.934, 3.307, -11.856], [-0.448, 1.754, -11.455], [-6.392, 4.03, -11.256], [-1.314, 5.63, -10.689], [-4.017, 5.482, -10.46], [-4.885, 1.987, -10.26], [-6.441, 6.676, -10.354], [-2.437, 1.843, -9.947], [0.027, 3.063, -9.072], [-5.981, 4.789, -8.85], [-6.113, 0.939, -8.556], [-1.639, 4.584, -8.657], [-0.93, 0.477, -8.594], [-3.822, 3.791, -8.39], [-3.761, 0.27, -8.373], [-6.294, 5.467, -7.036], [-0.053, 6.273, -6.96], [-1.309, 5.41, -6.966], [-7.551, 2.64, -6.953], [-1.259, 1.78, -6.945], [-6.249, 1.826, -6.9], [-2.561, 2.611, -6.903], [-5.007, 6.234, -6.866], [-4.964, 2.638, -6.866], [-2.598, 6.217, -6.863], [-3.801, 5.321, -6.847], [-3.765, 1.732, -6.834], [-6.305, 4.46, -5.735], [-7.562, 3.586, -5.745], [-1.276, 4.444, -5.712], [-0.003, 0.021, -5.693], [-6.284, 0.897, -5.667], [-1.268, 0.889, -5.668], [-5.029, 3.57, -5.667], [-2.53, 3.551, -5.666], [-5.037, 0.01, -5.648], [-2.537, 0.002, -5.643], [-3.782, 4.434, -5.623], [-3.779, 0.868, -5.599], [-7.556, 6.228, -4.421], [-6.3, 5.344, -4.439], [-7.551, 2.684, -4.436], [-1.26, 5.337, -4.427], [-6.299, 1.782, -4.414], [-2.52, 2.667, -4.391], [-1.254, 1.785, -4.409], [-2.521, 6.215, -4.4], [-5.044, 2.675, -4.389], [-5.038, 6.223, -4.407], [-3.781, 1.775, -4.382], [-3.778, 5.334, -4.396], [0.0, 0.0, -3.147], [-1.259, 4.451, -3.147], [0.0, 3.561, -3.147], [-1.259, 0.89, -3.147], [-5.036, 0.0, -3.147], [-6.294, 4.451, -3.147], [-5.036, 3.561, -3.147], [-6.294, 0.89, -3.147], [-2.518, 0.0, -3.147], [-3.777, 4.451, -3.147], [-2.518, 3.561, -3.147], [-3.777, 0.89, -3.147], [-6.294, 1.78, -1.888], [0.0, 6.231, -1.888], [-6.294, 5.341, -1.888], [0.0, 2.67, -1.888], [-3.777, 1.78, -1.888], [-5.036, 6.231, -1.888], [-3.777, 5.341, -1.888], [-5.036, 2.67, -1.888], [-1.259, 1.78, -1.888], [-2.518, 6.231, -1.888], [-1.259, 5.341, -1.888], [-2.518, 2.67, -1.888], [-5.036, 3.561, -0.629], [-6.294, 0.89, -0.629], [-5.036, 0.0, -0.629], [-6.294, 4.451, -0.629], [-2.518, 3.561, -0.629], [-3.777, 0.89, -0.629], [-2.518, 0.0, -0.629], [-3.777, 4.451, -0.629], [0.0, 3.561, -0.629], [-1.259, 0.89, -0.629], [0.0, 0.0, -0.629], [-1.259, 4.451, -0.629], [-3.777, 5.341, 0.629], [-5.036, 2.67, 0.629], [-3.777, 1.78, 0.629], [-5.036, 6.231, 0.629], [-1.259, 5.341, 0.629], [-2.518, 2.67, 0.629], [-1.259, 1.78, 0.629], [-2.518, 6.231, 0.629], [-6.294, 5.341, 0.629], [-7.553, 2.67, 0.629], [-6.294, 1.78, 0.629], [-7.553, 6.231, 0.629], [-2.518, 0.0, 1.888], [-3.777, 4.451, 1.888], [-2.518, 3.561, 1.888], [-3.777, 0.89, 1.888], [0.0, 0.0, 1.888], [-1.259, 4.451, 1.888], [0.0, 3.561, 1.888], [-1.259, 0.89, 1.888], [-5.036, 0.0, 1.888], [-6.294, 4.451, 1.888], [-5.036, 3.561, 1.888], [-6.294, 0.89, 1.888], [-1.259, 1.78, 3.147], [-2.518, 6.231, 3.147], [-1.259, 5.341, 3.147], [-2.518, 2.67, 3.147], [-6.294, 1.78, 3.147], [-7.553, 6.231, 3.147], [-6.294, 5.341, 3.147], [-7.553, 2.67, 3.147], [-3.777, 1.78, 3.147], [-5.036, 6.231, 3.147], [-3.777, 5.341, 3.147], [-5.036, 2.67, 3.147], [-0.002, 3.565, 4.394], [-7.558, -0.006, 4.392], [-1.266, 0.882, 4.399], [-1.265, 4.451, 4.404], [-6.29, 4.456, 4.397], [-6.296, 0.884, 4.407], [-5.036, 3.566, 4.413], [-2.524, -0.003, 4.43], [-2.518, 3.566, 4.41], [-3.779, 0.892, 4.422], [-5.034, 0.008, 4.433], [-3.779, 4.46, 4.434], [-7.562, 2.648, 5.609], [0.0, 6.208, 5.627], [-1.252, 1.784, 5.65], [-6.307, 1.788, 5.652], [-6.3, 5.352, 5.665], [-1.256, 5.332, 5.672], [-5.05, 2.672, 5.673], [-2.514, 2.676, 5.671], [-3.769, 1.8, 5.691], [-2.503, 6.231, 5.714], [-5.037, 6.255, 5.735], [-3.779, 5.371, 5.751], [-0.019, 3.518, 6.838], [-7.53, 7.091, 6.862], [-6.373, 4.42, 6.863], [-1.179, 0.87, 6.869], [-6.332, 0.897, 6.881], [-1.233, 4.384, 6.896], [-5.092, 3.604, 6.915], [-2.541, 3.569, 6.943], [-3.798, 4.423, 6.97], [-2.473, 0.063, 6.976], [-3.727, 0.94, 6.962], [-5.037, 0.128, 7.048], [-0.031, 2.055, 8.385], [-7.52, 5.57, 8.4], [-2.867, 2.265, 8.601], [-5.228, 2.73, 8.576], [-2.148, 6.364, 8.674], [-5.37, 6.574, 8.867], [-3.821, 4.852, 9.09], [-1.359, 3.598, 9.971], [-6.47, 3.766, 10.278], [-7.342, 0.14, 10.481], [-4.915, 1.336, 10.371], [-2.49, 0.287, 10.699], [-4.968, 5.81, 11.272], [-3.357, 3.536, 11.476], [-0.876, 5.083, 11.863], [-0.762, 2.289, 11.884], [-5.003, 0.205, 13.034], [-1.11, 0.112, 12.854], [-3.126, 5.749, 13.388], [-3.091, 1.536, 13.39], [-5.75, 2.415, 12.83], [-5.922, 5.08, 13.688], [-0.359, 3.722, 13.769], [-4.087, 3.634, 14.072], [-0.562, 1.543, 14.752], [-0.668, 5.955, 14.927], [-5.848, 0.182, 15.243], [-2.159, 3.725, 15.397], [-2.892, 0.157, 15.784], [-6.759, 3.736, 15.93], [-4.5, 5.104, 16.426], [-4.38, 2.393, 16.253], [-0.967, 0.074, 17.114], [-4.695, 0.159, 17.408], [-6.852, 5.972, 18.34], [-6.683, 1.519, 17.49], [-1.925, 2.188, 17.788], [-1.968, 5.099, 17.796], [-3.948, 3.681, 18.329], [-0.055, 3.766, 18.14]]}, "structure_relaxed_in_r2scan": {"lattice_angstrom": [[0.0, 7.121, 0.0], [-7.553, 0.0, 0.0], [-1.024, -1.706, 31.316]], "species": ["Pt", "Pt", "Pt", "Pt", "Pt", "Pt", "Pt", "Pt", "Si", "Pt", "Si", "Si", "Si", "Pt", "Pt", "Pt", "C", "C", "C", "C", "C", "C", "C", "C", "C", "C", "C", "C", "C", "C", "C", "C", "C", "C", "C", "C", "C", "C", "C", "C", "C", "C", "C", "C", "C", "C", "C", "C", "C", "C", "C", "C", "C", "C", "C", "C", "C", "C", "C", "C", "C", "C", "C", "C", "C", "C", "C", "C", "C", "C", "C", "C", "C", "C", "C", "C", "C", "C", "C", "C", "C", "C", "C", "C", "C", "C", "C", "C", "C", "C", "C", "C", "C", "C", "C", "C", "C", "C", "C", "C", "C", "C", "C", "C", "C", "C", "C", "C", "C", "C", "C", "C", "C", "C", "C", "C", "C", "C", "C", "C", "C", "C", "C", "C", "C", "C", "C", "C", "C", "C", "C", "C", "C", "C", "C", "C", "C", "C", "C", "C", "C", "C", "C", "C", "C", "C", "C", "C", "C", "C", "C", "C", "C", "C", "C", "C", "C", "C", "C", "C", "Pt", "Pt", "Pt", "Si", "Si", "Si", "Pt", "Si", "Pt", "Pt", "Pt", "Pt", "Pt", "Pt", "Pt", "Pt", "Si", "Si", "Pt", "Pt", "Pt", "Pt", "Si", "Si", "Pt", "Pt", "Pt", "Pt", "Pt", "Pt", "Pt", "Pt", "Si", "Si", "Pt", "Pt", "Pt", "Pt", "Si", "Si"], "cartesian_positions_angstrom": [[-3.124, 0.448, -12.039], [-3.322, 3.195, -11.933], [-0.507, 1.455, -11.364], [-6.066, 4.04, -11.251], [-1.198, 5.79, -10.647], [-3.8, 5.459, -10.486], [-4.971, 1.796, -10.285], [-6.239, 6.544, -10.344], [-2.546, 1.747, -10.06], [0.047, 3.034, -9.132], [-5.972, 4.722, -8.792], [-6.17, 0.87, -8.517], [-1.593, 4.595, -8.703], [-0.963, 0.478, -8.565], [-3.809, 3.763, -8.414], [-3.732, 0.26, -8.36], [-6.289, 5.471, -7.02], [-0.05, 6.286, -6.937], [-1.302, 5.42, -6.974], [-7.539, 2.631, -6.958], [-1.246, 1.794, -6.938], [-6.245, 1.823, -6.902], [-2.558, 2.609, -6.896], [-4.988, 6.241, -6.87], [-4.964, 2.638, -6.859], [-2.593, 6.225, -6.872], [-3.787, 5.316, -6.844], [-3.768, 1.745, -6.818], [-6.292, 4.466, -5.729], [-7.558, 3.593, -5.749], [-1.277, 4.459, -5.714], [-0.011, 0.026, -5.68], [-6.285, 0.896, -5.658], [-1.266, 0.893, -5.662], [-5.026, 3.567, -5.666], [-2.519, 3.546, -5.672], [-5.024, 0.011, -5.637], [-2.534, 0.004, -5.641], [-3.776, 4.421, -5.627], [-3.773, 0.87, -5.602], [-7.554, 6.238, -4.421], [-6.304, 5.342, -4.43], [-7.551, 2.684, -4.425], [-1.259, 5.341, -4.422], [-6.296, 1.79, -4.409], [-2.516, 2.668, -4.4], [-1.258, 1.792, -4.409], [-2.518, 6.226, -4.397], [-5.038, 2.674, -4.4], [-5.043, 6.223, -4.397], [-3.775, 1.784, -4.384], [-3.778, 5.335, -4.385], [0.0, 0.0, -3.147], [-1.259, 4.451, -3.147], [0.0, 3.561, -3.147], [-1.259, 0.89, -3.147], [-5.036, 0.0, -3.147], [-6.294, 4.451, -3.147], [-5.036, 3.561, -3.147], [-6.294, 0.89, -3.147], [-2.518, 0.0, -3.147], [-3.777, 4.451, -3.147], [-2.518, 3.561, -3.147], [-3.777, 0.89, -3.147], [-6.294, 1.78, -1.888], [0.0, 6.231, -1.888], [-6.294, 5.341, -1.888], [0.0, 2.67, -1.888], [-3.777, 1.78, -1.888], [-5.036, 6.231, -1.888], [-3.777, 5.341, -1.888], [-5.036, 2.67, -1.888], [-1.259, 1.78, -1.888], [-2.518, 6.231, -1.888], [-1.259, 5.341, -1.888], [-2.518, 2.67, -1.888], [-5.036, 3.561, -0.629], [-6.294, 0.89, -0.629], [-5.036, 0.0, -0.629], [-6.294, 4.451, -0.629], [-2.518, 3.561, -0.629], [-3.777, 0.89, -0.629], [-2.518, 0.0, -0.629], [-3.777, 4.451, -0.629], [0.0, 3.561, -0.629], [-1.259, 0.89, -0.629], [0.0, 0.0, -0.629], [-1.259, 4.451, -0.629], [-3.777, 5.341, 0.629], [-5.036, 2.67, 0.629], [-3.777, 1.78, 0.629], [-5.036, 6.231, 0.629], [-1.259, 5.341, 0.629], [-2.518, 2.67, 0.629], [-1.259, 1.78, 0.629], [-2.518, 6.231, 0.629], [-6.294, 5.341, 0.629], [-7.553, 2.67, 0.629], [-6.294, 1.78, 0.629], [-7.553, 6.231, 0.629], [-2.518, 0.0, 1.888], [-3.777, 4.451, 1.888], [-2.518, 3.561, 1.888], [-3.777, 0.89, 1.888], [0.0, 0.0, 1.888], [-1.259, 4.451, 1.888], [0.0, 3.561, 1.888], [-1.259, 0.89, 1.888], [-5.036, 0.0, 1.888], [-6.294, 4.451, 1.888], [-5.036, 3.561, 1.888], [-6.294, 0.89, 1.888], [-1.259, 1.78, 3.147], [-2.518, 6.231, 3.147], [-1.259, 5.341, 3.147], [-2.518, 2.67, 3.147], [-6.294, 1.78, 3.147], [-7.553, 6.231, 3.147], [-6.294, 5.341, 3.147], [-7.553, 2.67, 3.147], [-3.777, 1.78, 3.147], [-5.036, 6.231, 3.147], [-3.777, 5.341, 3.147], [-5.036, 2.67, 3.147], [-0.004, 3.562, 4.383], [-7.558, -0.008, 4.394], [-1.266, 0.882, 4.398], [-1.264, 4.449, 4.398], [-6.291, 4.451, 4.396], [-6.291, 0.878, 4.4], [-5.038, 3.563, 4.408], [-2.523, -0.005, 4.425], [-2.517, 3.563, 4.417], [-3.78, 0.893, 4.416], [-5.032, -0.001, 4.426], [-3.782, 4.459, 4.43], [-7.559, 2.642, 5.599], [-0.002, 6.201, 5.632], [-1.245, 1.781, 5.638], [-6.306, 1.786, 5.64], [-6.305, 5.349, 5.666], [-1.262, 5.331, 5.672], [-5.049, 2.677, 5.663], [-2.512, 2.666, 5.67], [-3.771, 1.8, 5.682], [-2.507, 6.234, 5.716], [-5.042, 6.254, 5.73], [-3.781, 5.372, 5.754], [-0.02, 3.52, 6.817], [-7.538, 7.088, 6.848], [-6.377, 4.417, 6.86], [-1.18, 0.876, 6.862], [-6.341, 0.894, 6.869], [-1.233, 4.386, 6.893], [-5.092, 3.607, 6.911], [-2.545, 3.568, 6.943], [-3.796, 4.415, 6.964], [-2.47, 0.072, 6.975], [-3.724, 0.94, 6.943], [-5.04, 0.126, 7.035], [-0.05, 2.032, 8.358], [-7.525, 5.544, 8.414], [-2.823, 2.254, 8.573], [-5.169, 2.663, 8.534], [-2.184, 6.376, 8.703], [-5.362, 6.501, 8.799], [-3.822, 4.814, 9.14], [-1.27, 3.516, 10.059], [-6.402, 3.575, 10.294], [-7.574, 0.131, 10.483], [-5.133, 1.207, 10.358], [-2.629, 0.427, 10.647], [-5.301, 5.808, 11.232], [-3.323, 3.243, 11.37], [-0.525, 4.997, 11.908], [-0.702, 2.244, 12.047], [-4.976, 0.059, 13.1], [-1.12, 0.022, 12.82], [-3.059, 5.661, 12.787], [-3.07, 1.348, 13.528], [-5.672, 2.281, 13.077], [-5.624, 4.962, 13.854], [-0.157, 3.627, 13.869], [-3.734, 3.61, 13.785], [-0.54, 1.419, 14.834], [-0.645, 5.789, 14.756], [-5.828, 0.058, 15.325], [-2.123, 3.561, 15.435], [-2.732, -0.024, 15.87], [-6.575, 3.585, 15.966], [-4.353, 4.986, 16.5], [-4.182, 2.233, 16.554], [-1.141, 0.112, 17.537], [-4.713, 0.08, 17.432], [-6.757, 5.896, 18.305], [-6.778, 1.419, 17.473], [-1.792, 2.166, 18.543], [-1.796, 4.963, 17.767], [-3.738, 3.63, 18.494], [0.119, 3.673, 18.17]]}}], "notes_on_the_results": {"notes": ["the search could add or remove atoms at the chemical potentials given, as if from a reservoir, and the interface energy includes what that gained; had the two crystals been their only source, with pure elements left over, the same cells would give 4.20 J/m², or less if those elements reacted in turn"]}, "run_times": ["structure search with the learned potential PET-MAD (200 atoms): 1,353 s on 16 vCPUs (AMD EPYC).", "r²SCAN relaxation in our DFT code (200 atoms): 718 s on 16 vCPUs (Intel Xeon).", "r²SCAN single point in our DFT code (200 atoms): 623 s on 16 vCPUs (Intel Xeon)."]}